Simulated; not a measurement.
{"formula": "Ba5Sr4In4", "space_group": "I4/m", "property": "relaxed structure and formation energy", "method": {"name": "r²SCAN", "program": "dft", "known_error": "On alloys and other crystals with few anions or none in our tests, it missed measured formation enthalpies by 0.05 eV per atom and volumes by 1.5% on average. Its competing phases and elements may have used any of our builds. Put on one zero, their energies agreed within 0.13 meV per atom in nine of ten, but about one magnetic run in fifty ended in another state."}, "notes": ["A learned potential took the relaxation's first steps, and DFT finished it. No distortion of lower symmetry was looked for, except any that an order of spins or orbitals brings, so the crystal may be unstable against one.", "The hull is built from a list of measured and predicted phases of these elements, in the same method. Most of those were relaxed by a learned potential and then loosely by DFT, which in a few left the potential's cell as it was.", "The states at the Fermi level are averaged over about 0.1 eV.", "A label such as Ba1 counts that element's sites, in the structure's order.", "The formation energy is relative to bcc Ba, fcc Sr (ferromagnetic in r²SCAN, unlike the real metal; the moments lower that metal by about 8 meV per Sr atom) and tetragonal In."], "caution": "Some of these results are doubtful; see the notes after them.", "values": {"formation_energy_eV_per_atom": -0.392, "energy_above_hull_meV_per_atom": 21, "cohesive_energy_eV_per_atom": 2.47, "band_gap_eV": 0.0, "states_at_fermi_level_per_eV_per_atom": 1.02, "unenhanced_sommerfeld_coefficient_mJ_per_K2_per_mol_of_atoms": 2.4, "density_g_per_cm3": 4.39, "volume_Å3_per_atom": 43.56, "magnetic_order": "ferromagnetic", "kind_of_order_is_decided_in_this_method": false, "net_moment_μB_per_formula_unit": 0.91, "dimensions_of_bonding": 3, "is_polar": false, "nearest_neighbours_Å": {"Ba–In": 3.56, "Sr–In": 3.59}, "neighbours": {"Ba1": "4 In at 3.58 Å and 8 Sr at 4.20 Å [cuboctahedron]", "Ba2": "4 In (1 at 3.56, 2 at 3.61 and 1 at 4.09 Å), 4 Sr (1 at 3.89, 2 at 3.94 and 1 at 4.27 Å) and 4 Ba at 4.47 Å", "Sr": "5 In (1 at 3.59, 2 at 3.63 and 2 at 4.25 Å), 6 Ba at 3.89 to 4.27 Å and 2 Sr at 4.21 Å", "In": "5 Ba (4 at 3.56 to 3.61 and 1 at 4.09 Å) and 5 Sr (1 at 3.59, 2 at 3.63 and 2 at 4.25 Å)"}, "lowest_mixture_of_other_formulas": [{"formula": "Ba28In11", "space_group": "Imm2", "share_of_atoms": 0.454, "formation_energy_eV_per_atom": -0.395, "structure_is_by_analogy": true}, {"formula": "Sr28In11", "space_group": "Imm2", "share_of_atoms": 0.429, "formation_energy_eV_per_atom": -0.388, "structure_is_from": "the Materials Project"}, {"formula": "BaIn", "space_group": "Cmcm", "share_of_atoms": 0.118, "formation_energy_eV_per_atom": -0.579, "structure_is_from": "the Materials Project"}], "energy_above_that_mixture_meV_per_atom": 21}, "structure": {"cell": {"a": 13.822, "c": 5.928}, "sites": [["Ba", "2a", 0, 0, 0], ["Ba", "8h", 0.1149, 0.3733, 0], ["Sr", "8h", 0.3143, 0.6095, 0], ["In", "8h", 0.1042, 0.7627, 0]], "relaxed_in": "r²SCAN", "before_relaxation": {"source": "a calculated one, made by putting other elements into a structure from the Materials Project or the Crystallography Open Database and relaxing it with the learned potential PET-OMat", "space_group": "I4/m", "cell": {"a": 13.907, "c": 5.951}, "sites": [["Ba", "2a", 0, 0, 0], ["Ba", "8h", 0.1132, 0.371, 0], ["Sr", "8h", 0.317, 0.6098, 0], ["In", "8h", 0.1085, 0.7636, 0]]}}, "notes_on_the_results": {"notes": ["Another structure of this formula, one from Alexandria in space group I4/m too, lies 1 meV per atom above the crystal, which counts as a tie, and has nearly the same volume.", "The magnetic order is undecided, since a rougher run with opposed spins, which are slight within the atomic spheres, ended near or below parallel spins and wasn't followed up. DFT often gives a metal weak moments that the real one lacks, so this one's may not be real."]}, "run_times": {"relaxation_and_ground_state": ["The learned potential PET-MAD, first guess at the structure, which DFT may not use (13 atoms): 17 s on 4 vCPUs (AMD EPYC).", "r²SCAN single point, 2 runs (13 atoms): 12 s (81 k-points, light settings) and 42 s (24 k-points, spin-polarised) on 4 vCPUs (AMD EPYC).", "r²SCAN single point, 7 runs (spin-polarised, light settings): from 12 s (13 atoms, 81 k-points) to 55 s (26 atoms, 40 k-points) on 16 vCPUs (AMD EPYC), summing to 3.3 min.", "r²SCAN relaxation, 3 runs (13 atoms): from 17 s (160 k-points, 4 steps) to 41 s (81 k-points, spin-polarised, 6 steps) on 16 vCPUs (AMD EPYC), summing to 96 s.", "r²SCAN single point with band energies (13 atoms, 160 k-points, bands at 79 k-points, spin-polarised): 46 s on 16 vCPUs (AMD EPYC).", "Together these used 95 vCPU-minutes."]}}